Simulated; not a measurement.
{"formula": "NaCrP2S7", "space_group": "C2", "property": "relaxed structure and formation energy", "method": {"name": "r²SCAN", "program": "dft", "known_error": "On compounds other than oxides and halides in our tests, it missed measured formation enthalpies by 0.06 eV per atom and volumes by 1.6% on average. Its competing phases and elements may have used any of our builds. Put on one zero, their energies agreed within 0.13 meV per atom in nine of ten, but about one magnetic run in fifty ended in another state."}, "notes": ["The hull is built from a list of measured and predicted phases of these elements, in the same method. Most of those were relaxed by a learned potential and then loosely by DFT, which in a few left the potential's cell as it was.", "In our tests the cohesive energies of 22 transition metals missed by 0.4 eV per atom on average, and a compound carries its elements' errors in proportion.", "A label such as S1 counts that element's sites, in the structure's order.", "Our list of phases has no other structure of this formula, so none was compared.", "Its gap is called direct or indirect in the zone of the magnetic cell, which is twice as large as the crystal's primitive cell and folds its bands.", "r²SCAN can choose the wrong magnetic order, or give one to a crystal that really has none."], "caution": "Some of these results are doubtful; see the notes after them.", "values": {"formation_energy_eV_per_atom": -0.645, "energy_above_hull_meV_per_atom": 22, "cohesive_energy_eV_per_atom": 3.56, "band_gap_eV": 2.13, "gap_is_direct": false, "least_direct_gap_eV": 2.18, "density_g_per_cm3": 2.3, "volume_Å3_per_atom": 23.69, "magnetic_order": "antiferromagnetic", "kind_of_order_is_decided_in_this_method": true, "net_moment_μB_per_formula_unit": 0.0, "dimensions_of_bonding": 3, "is_polar": true, "nearest_neighbours_Å": {"P–S": 2.02, "Cr–S": 2.41, "Na–S": 3.08}, "neighbours": {"Na": "6 S (2 at 3.08, 2 at 3.14 and 2 at 3.16 Å)", "Cr": "6 S (2 at 2.41, 2 at 2.42 and 2 at 2.46 Å) [CrS₆ octahedron, angles 83 to 101°]", "P": "4 S (2 at 2.02, 1 at 2.03 and 1 at 2.13 Å)", "S1": "2 P at 2.13 Å (109° apart)", "S2, S3 and S4": "1 P at 2.02 to 2.03 Å, 1 Cr at 2.41 to 2.46 Å (P–S–Cr 86 to 115°) and 1 Na at 3.08 to 3.16 Å"}, "lowest_mixture_of_other_formulas": [{"formula": "NaCrP2S6", "space_group": "Fdd2", "share_of_atoms": 0.909, "formation_energy_eV_per_atom": -0.734, "structure_is_from": "the Materials Project"}, {"formula": "S", "share_of_atoms": 0.091}], "energy_above_that_mixture_meV_per_atom": 22}, "structure": {"cell": {"a": 8.596, "b": 9.682, "c": 6.387, "beta": 101.34}, "sites": [["Na", "2a", 0, 0, 0], ["Cr", "2b", 0, 0.3029, 0.5], ["P", "4c", 0.205, 0.6506, 0.5763], ["S", "2b", 0, 0.7786, 0.5], ["S", "4c", 0.1641, 0.4746, 0.7254], ["S", "4c", 0.1483, 0.2754, 0.2194], ["S", "4c", 0.1896, 0.1351, 0.6797]], "relaxed_in": "r²SCAN", "before_relaxation": {"source": "a calculated one from the Open Quantum Materials Database", "space_group": "C2", "cell": {"a": 8.567, "b": 9.674, "c": 6.167, "beta": 98.65}, "sites": [["Na", "2a", 0, 0, 0], ["Cr", "2b", 0, 0.3996, 0.5], ["P", "4c", 0.2067, 0.7434, 0.5803], ["S", "2b", 0, 0.8714, 0.5], ["S", "4c", 0.1572, 0.5674, 0.7349], ["S", "4c", 0.1576, 0.3737, 0.2126], ["S", "4c", 0.1795, 0.2289, 0.6846]]}}, "notes_on_the_results": {"notes": ["DFT reaches this structure both by itself and after a learned potential has taken the relaxation's first steps. No distortion of lower symmetry was looked for, except any that an order of spins or orbitals brings, so the crystal may be unstable against one.", "The crystal's relaxation moved far from the starting structure.", "Through its 6 S, Na shares edges with 2 Cr and 2 P, and corners with 2 Cr and 2 P. Through its 6 S, Cr shares edges with 2 Na and 2 P, and corners with 2 Na and 2 P. Through its 4 S, P shares edges with 1 Na and 1 Cr, and corners with 1 Na, 1 Cr and 1 P (P–S–P 109°).", "The formation energy is relative to bcc Na, antiferromagnetic bcc Cr, black P (measured enthalpies usually start from red P or else from white P, which lies higher) and orthorhombic S₈.", "Without a U, the gap in r²SCAN of a compound with moments on an open d shell can be several times too narrow."]}, "run_times": {"relaxation_and_ground_state": ["The learned potential PET-OMat, first guess at the structure, which DFT may not use (11 atoms): 10 s on 4 vCPUs (AMD EPYC).", "r²SCAN single point, 12 runs: from 5 s (11 atoms, 24 k-points, light settings) to 17 s (11 atoms, 40 k-points, spin-polarised) on 4 vCPUs, summing to 1.9 min.", "r²SCAN single point, 3 runs (spin-polarised): from 11 s (22 atoms, 96 k-points) to 29 s (11 atoms, 192 k-points) on 16 vCPUs, summing to 54 s.", "r²SCAN relaxation, 3 runs (11 atoms, spin-polarised): from 8 s (40 k-points, 2 steps) to 14 s (24 k-points, 9 steps) on 16 vCPUs, summing to 31 s.", "r²SCAN single point with band energies, 2 runs (22 atoms, 96 k-points, spin-polarised): 24 s (bands at 65 k-points) and 58 s (bands at 45 k-points) on 16 vCPUs.", "Together these used 53 vCPU-minutes."]}}